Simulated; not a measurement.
{"property": "hyperfine couplings of a paramagnetic defect, as ESR and ENDOR would see them", "host": "α-quartz SiO₂", "formula": "SiO2", "defect": "F on a site of O next to Hf on a site of Si", "symbol": "F_O–Hf_Si", "charge": 0, "spin_S": "1/2", "method": "Every coupling is calculated by DFT, and not measured, in the plane-wave PAW program VASP 6.6.1 (a patched build), with the tensors as in Szász, Hornos, Marsman and Gali (Phys. Rev. B 88, 075202). Each is under its method's name: the screened hybrid HSE06; DD-PBE0, an unscreened hybrid with a share of 1/ε∞ = 0.417 of exact exchange (with ε∞ from r²SCAN in our DFT code); the meta-GGA r²SCAN; or the GGA PBEsol. With less exact exchange a trapped carrier tends to spread further. The cell has 144 sites, on r²SCAN's lattice from our DFT code, with the Γ point alone, a cutoff of 400 eV and the PAW files F, Hf_sv, O and Si_GW. The starting structure and the spin came from an earlier search over sites, shapes and spins, in r²SCAN and HSE06 in our DFT code. HSE06 relaxed it at that spin, aiming at forces under 0.05 eV/Å. Each method was then made self-consistent at that one structure and spin, from HSE06's orbitals. The contact term includes VASP's perturbative term for the core's polarisation at F and O, which VASP finds with a GGA's potential in every method. It leaves out the frozen core's polarisation at Hf and Si. No quadrupole coupling is given for Hf, as the field gradient there depends too much on the PAW file or on spin–orbit coupling. The calculation is scalar-relativistic, with no spin–orbit coupling, and so has no g shift and no orbital term. It has no vibrations either. Nuclear spins, moments and abundances are from EasySpin's table, after Stone (IAEA INDC(NDS)-0658 and 0650).", "lab_check": "For nuclei other than transition-metal guests' own, the method passed its check against 73 measured couplings of 45 centres: HSE06's median error in a coupling's size was 7%, with 65 within 30%. DD-PBE0's was 7%, r²SCAN's 10% and PBEsol's 19%. HSE06's median error in 16 measured quadrupole couplings' sizes was 8%, and 58 of 71 centres had the point group of their source's model. Signs weren't checked, and many of the measured values were read from abstracts or from others' tables. Another 8 measured centres have no finished calculation.", "known_error": "In tests in HSE06 on a few centres, the largest coupling of the atom with the most spin changed by up to 7% in a cell twice as large (5 centres, in SiC, AlN, Si₃N₄ and HfO₂), by up to 3% with a higher cutoff and finer grids (9 centres), and by under 1% when relaxed further (10). In the first two of those tests, weaker couplings changed by up to 11% and 6%. All of those were at the Γ point. For five more centres in smaller cells of InGaZnO₄, In₂O₃ and ZnO, three of them at a mean-value point, the higher cutoff and finer grids changed none by over 4%. In narrower gaps the spin reaches further, and the errors are larger: for Se⁺ in Si, in PBEsol, 512 sites on a mesh changed the nearest Si's coupling by about 20%, and a weaker one by over a factor of two. Each PAW file was tested on a few small radicals or free ions, against all-electron X2C in PySCF in the same functional, with the coupling's operator by our own code. Each isotope below has VASP's error in a for the worst test with s-like spin, and for the worst with pure p or d spin, whose a comes from polarisation alone, where there was such a test. Those errors are percentages of the all-electron HSE06 value, and a positive one lies on the side away from zero. With p or d spin, much of r²SCAN's and PBEsol's difference from HSE06 in a is this error in the core's treatment, so b and the atoms' spins compare the functionals more fairly. The field gradients weren't tested in that way. Quadrupole couplings of B, Zn, Ga, Ge and In may be somewhat off. Searching 61 defects again, with three times the random moves, found a lower state at 7 of their 183 stable charges (4%).", "definitions": "Couplings are for H = S·A·I, with the state's whole spin S, and include the sign of the isotope's magnetic moment. The isotropic part a is the contact term. The axial part b is half of the dipolar principal value of largest size, so an axial tensor has a + 2b along its axis and a − b across it. At g = 2, 28.0 MHz splits a line by 1 mT. Vzz is the electric field gradient's principal value of largest size, and η is |Vxx − Vyy|/|Vzz|. In the methods other than HSE06, b and Vzz are from the principal values whose axes lie nearest to HSE06's. An atom's spin is the net spin, in electrons, of all the space that is nearer to it than to any other atom, so a vacancy's is shared among its neighbours. The parts by angular momentum are those within its PAW sphere, which misses much of a diffuse orbital and can take in some of a neighbour's. Places are in Å from the defect's middle. They and the axes are in the Cartesian frame of the primitive cell below. A small v is a vacancy.", "notes": ["In the search this charge was never the lowest, at any Fermi level in the gap, so it would be seen only out of equilibrium, as after light or irradiation."], "structure_in_HSE06": {"in_words": "One F lies between the sites, with 1 Hf at 1.99 Å, 1 Si at 2.18 Å and 5 O at 2.66 to 2.74 Å. One Hf lies 0.35 Å from a 4-fold site of Si, with 3 O at 1.91 to 1.92 Å and 1 F at 1.99 Å. A 2-fold site of O is empty, 1.07 Å from the F and 1.32 Å from the Hf. Those two atoms are 1.99 Å apart.", "atoms_as_element_x_y_z_spin": ["F -0.91 -0.33 -0.05 0.13", "Hf 0.77 0.68 0.29 0.15", "Si 0.16 -1.56 -1.50 0.47", "O -0.04 2.22 1.06 0.02", "O 1.93 0.04 1.67 0.00", "O 1.98 1.44 -0.99 0.03"]}, "spin_on_all_atoms_by_element": {"HSE06": {"F": 0.13, "Hf": 0.15, "O": 0.24, "Si": 0.48}, "DD-PBE0": {"F": 0.13, "Hf": 0.15, "O": 0.23, "Si": 0.49}, "r²SCAN": {"F": 0.13, "Hf": 0.15, "O": 0.24, "Si": 0.48}, "PBEsol": {"F": 0.13, "Hf": 0.15, "O": 0.26, "Si": 0.46}}, "isotopes": {"¹⁹F": {"I": "1/2", "γ/2π_MHz/T": 40.078, "natural_abundance_percent": 100.0, "tests_on_radicals": {"with s-like spin": {"all_electron_a_in_HSE06_MHz": 999, "VASP's_error_percent": {"HSE06": -1, "r²SCAN": 7, "PBEsol": 0}}, "with pure p spin": {"all_electron_a_in_HSE06_MHz": 153, "VASP's_error_percent": {"HSE06": 32, "r²SCAN": 205, "PBEsol": 59}}, "VASP's_error_in_b_in_HSE06_percent": 1}}, "¹⁷⁷Hf": {"I": "7/2", "γ/2π_MHz/T": 1.728, "Q_barn": 3.37, "natural_abundance_percent": 18.6, "tests_on_radicals": {"with pure d spin": "none", "with s-like spin": {"all_electron_a_in_HSE06_MHz": 511, "VASP's_error_percent": {"HSE06": 10, "r²SCAN": 10, "PBEsol": 12}}, "VASP's_error_in_b_in_HSE06_percent": -7}}, "²⁹Si": {"I": "1/2", "γ/2π_MHz/T": -8.465, "natural_abundance_percent": 4.6832, "tests_on_radicals": {"with s-like spin": {"all_electron_a_in_HSE06_MHz": -416, "VASP's_error_percent": {"HSE06": 1, "r²SCAN": -5, "PBEsol": 2}}, "with pure p spin": {"all_electron_a_in_HSE06_MHz": -145, "VASP's_error_percent": {"HSE06": 3, "r²SCAN": -15, "PBEsol": 8}}, "VASP's_error_in_b_in_HSE06_percent": -1}}, "¹⁷O": {"I": "5/2", "γ/2π_MHz/T": -5.774, "Q_barn": -0.0256, "natural_abundance_percent": 0.038, "tests_on_radicals": {"with s-like spin": {"all_electron_a_in_HSE06_MHz": -275, "VASP's_error_percent": {"HSE06": 3, "r²SCAN": 15, "PBEsol": 6}}, "with pure p spin": {"all_electron_a_in_HSE06_MHz": -58.8, "VASP's_error_percent": {"HSE06": 5, "r²SCAN": 69, "PBEsol": 19}}, "VASP's_error_in_b_in_HSE06_percent": 2}}}, "about_the_shells": "No symmetry was imposed on the runs. The approximate point group has those of the crystal's operations that keep the nearby atoms within 0.07 Å (0.2 Å in a flexible network, if its bonds match), and the main spins and their couplings within 15%, in HSE06 or on a mesh if one was run. Spins and tensors are averaged over it, since the supercell and its k-point often have less symmetry than the defect. Where they split like nuclei by more than that, the group found is too low. A shell is the nuclei of one element that lie about as far from the defect's middle and whose principal values match within about 5% of the largest, by symmetry or by chance. Its values are their mean, and its place, neighbours and axis are those of one of them. Only the defect's own atoms, those with the most spin and the most strongly coupled are given, and none that lies nearly as close to the defect's image in the next cell. The values are for one frozen structure, whose spin can be gathered on fewer atoms than ESR finds. A real centre that hops or tunnels between like distortions shows their average, and one on another of the host's sites may differ.", "approximate_point_group": "C1", "shells": [{"nucleus": "¹⁹F", "count": 1, "role": "the defect's own", "place_Å": "-0.91 -0.33 -0.05", "from_the_nearest_atom_with_the_most_spin_Å": 2.18, "neighbours": "1 Hf at 1.99 Å and 1 Si at 2.18 Å", "spin_on_each_atom": {"HSE06": 0.131, "DD-PBE0": 0.129, "r²SCAN": 0.13, "PBEsol": 0.133}, "spin_in_its_sphere_in_HSE06": {"s": 0.005, "p": 0.088}, "isotropic_a_MHz": {"HSE06": 527, "DD-PBE0": 575, "r²SCAN": 567, "PBEsol": 455}, "core's_part_of_a_in_HSE06_MHz": -135, "axial_b_MHz": {"HSE06": 203, "DD-PBE0": 203, "r²SCAN": 205, "PBEsol": 200}, "principal_values_in_HSE06_MHz": [933, 328, 319], "axis_of_b_in_HSE06": "0.73 -0.40 -0.55"}, {"nucleus": "¹⁷⁷Hf", "count": 1, "role": "the defect's own", "place_Å": "0.77 0.68 0.29", "from_the_nearest_atom_with_the_most_spin_Å": 2.94, "neighbours": "3 O at 1.91 to 1.92 Å and 1 F at 1.99 Å", "spin_on_each_atom": {"HSE06": 0.149, "DD-PBE0": 0.15, "r²SCAN": 0.147, "PBEsol": 0.149}, "spin_in_its_sphere_in_HSE06": {"s": 0.004, "p": 0.01, "d": 0.046}, "isotropic_a_MHz": {"HSE06": 157, "DD-PBE0": 158, "r²SCAN": 157, "PBEsol": 166}, "axial_b_MHz": {"HSE06": 16.8, "DD-PBE0": 17.0, "r²SCAN": 16.7, "PBEsol": 16.6}, "principal_values_in_HSE06_MHz": [191, 142, 140], "axis_of_b_in_HSE06": "-0.17 0.76 0.62"}, {"nucleus": "²⁹Si", "count": 1, "role": "the one with the most spin in HSE06", "place_Å": "0.16 -1.56 -1.50", "neighbours": "3 O at 1.61 to 1.62 Å", "spin_on_each_atom": {"HSE06": 0.473, "DD-PBE0": 0.484, "r²SCAN": 0.47, "PBEsol": 0.444}, "spin_in_its_sphere_in_HSE06": {"s": 0.08, "p": 0.115, "d": 0.027}, "isotropic_a_MHz": {"HSE06": -732, "DD-PBE0": -742, "r²SCAN": -744, "PBEsol": -709}, "axial_b_MHz": {"HSE06": -42.2, "DD-PBE0": -43.9, "r²SCAN": -41.9, "PBEsol": -38.2}, "principal_values_in_HSE06_MHz": [-816, -691, -688], "axis_of_b_in_HSE06": "0.31 0.75 0.59"}, {"nucleus": "¹⁷O", "count": 1, "place_Å": "1.56 -1.96 -2.21", "from_the_nearest_atom_with_the_most_spin_Å": 1.62, "neighbours": "2 Si at 1.62 Å", "spin_on_each_atom": {"HSE06": 0.105, "DD-PBE0": 0.104, "r²SCAN": 0.107, "PBEsol": 0.109}, "spin_in_its_sphere_in_HSE06": {"s": 0.008, "p": 0.077}, "isotropic_a_MHz": {"HSE06": -67.8, "DD-PBE0": -70.8, "r²SCAN": -73.1, "PBEsol": -64.2}, "core's_part_of_a_in_HSE06_MHz": 12.8, "axial_b_MHz": {"HSE06": -16.9, "DD-PBE0": -16.8, "r²SCAN": -17.5, "PBEsol": -16.7}, "principal_values_in_HSE06_MHz": [-102, -51.5, -50.4], "axis_of_b_in_HSE06": "-0.26 0.70 0.66", "quadrupole_coupling_eQVzz/h_MHz": {"HSE06": -4.81, "DD-PBE0": -4.91, "r²SCAN": -4.56, "PBEsol": -4.54}, "η_in_HSE06": 0.36}, {"nucleus": "¹⁷O", "count": 1, "place_Å": "-0.87 -1.05 -2.64", "from_the_nearest_atom_with_the_most_spin_Å": 1.62, "neighbours": "2 Si at 1.62 Å", "spin_on_each_atom": {"HSE06": 0.028, "DD-PBE0": 0.028, "r²SCAN": 0.028, "PBEsol": 0.03}, "spin_in_its_sphere_in_HSE06": {"s": 0.005, "p": 0.017}, "isotropic_a_MHz": {"HSE06": -43.9, "DD-PBE0": -43.3, "r²SCAN": -45.6, "PBEsol": -45.7}, "core's_part_of_a_in_HSE06_MHz": 2.15, "axial_b_MHz": {"HSE06": -4.08, "DD-PBE0": -4.06, "r²SCAN": -4.15, "PBEsol": -4.05}, "principal_values_in_HSE06_MHz": [-52.0, -39.9, -39.6], "axis_of_b_in_HSE06": "0.58 0.35 0.74", "quadrupole_coupling_eQVzz/h_MHz": {"HSE06": -5.56, "DD-PBE0": -5.65, "r²SCAN": -5.31, "PBEsol": -5.26}, "η_in_HSE06": 0.24}, {"nucleus": "¹⁷O", "count": 1, "place_Å": "-0.40 -2.86 -0.73", "from_the_nearest_atom_with_the_most_spin_Å": 1.61, "neighbours": "2 Si at 1.61 to 1.62 Å", "spin_on_each_atom": {"HSE06": 0.03, "DD-PBE0": 0.029, "r²SCAN": 0.03, "PBEsol": 0.032}, "spin_in_its_sphere_in_HSE06": {"s": 0.003, "p": 0.021}, "isotropic_a_MHz": {"HSE06": -27.8, "DD-PBE0": -27.9, "r²SCAN": -29.2, "PBEsol": -28.4}, "core's_part_of_a_in_HSE06_MHz": 3.39, "axial_b_MHz": {"HSE06": -5.11, "DD-PBE0": -5.08, "r²SCAN": -5.17, "PBEsol": -5.07}, "principal_values_in_HSE06_MHz": [-38.0, -22.8, -22.5], "axis_of_b_in_HSE06": "0.51 0.83 0.20", "quadrupole_coupling_eQVzz/h_MHz": {"HSE06": -5.52, "DD-PBE0": -5.61, "r²SCAN": -5.25, "PBEsol": -5.22}, "η_in_HSE06": 0.2}, {"nucleus": "¹⁷O", "count": 1, "place_Å": "-0.04 2.22 1.06", "from_the_nearest_atom_with_the_most_spin_Å": 4.58, "neighbours": "1 Si at 1.60 Å and 1 Hf at 1.91 Å", "spin_on_each_atom": {"HSE06": 0.018, "DD-PBE0": 0.016, "r²SCAN": 0.02, "PBEsol": 0.022}, "spin_in_its_sphere_in_HSE06": {"s": 0.002, "p": 0.014}, "isotropic_a_MHz": {"HSE06": -16.2, "DD-PBE0": -16.0, "r²SCAN": -17.7, "PBEsol": -17.3}, "core's_part_of_a_in_HSE06_MHz": 2.27, "axial_b_MHz": {"HSE06": -3.17, "DD-PBE0": -2.96, "r²SCAN": -3.43, "PBEsol": -3.55}, "principal_values_in_HSE06_MHz": [-22.5, -13.2, -12.9], "axis_of_b_in_HSE06": "-0.69 0.72 0.08", "quadrupole_coupling_eQVzz/h_MHz": {"HSE06": -2.97, "DD-PBE0": -3.04, "r²SCAN": -2.72, "PBEsol": -2.72}, "η_in_HSE06": 0.13}, {"nucleus": "¹⁷O", "count": 1, "place_Å": "1.98 1.44 -0.99", "from_the_nearest_atom_with_the_most_spin_Å": 3.55, "neighbours": "1 Si at 1.60 Å and 1 Hf at 1.92 Å", "spin_on_each_atom": {"HSE06": 0.026, "DD-PBE0": 0.026, "r²SCAN": 0.026, "PBEsol": 0.027}, "spin_in_its_sphere_in_HSE06": {"s": 0.001, "p": 0.006}, "isotropic_a_MHz": {"HSE06": -9.38, "DD-PBE0": -9.29, "r²SCAN": -11.8, "PBEsol": -9.79}, "core's_part_of_a_in_HSE06_MHz": 0.9, "axial_b_MHz": {"HSE06": -1.53, "DD-PBE0": -1.55, "r²SCAN": -1.7, "PBEsol": -1.5}, "principal_values_in_HSE06_MHz": [-12.4, -8.19, -7.49], "axis_of_b_in_HSE06": "0.34 0.75 0.57", "quadrupole_coupling_eQVzz/h_MHz": {"HSE06": -3.13, "DD-PBE0": -3.21, "r²SCAN": -2.9, "PBEsol": -2.89}, "η_in_HSE06": 0.18}], "agreement_between_methods": {"about": "Each is against HSE06. The overlap is 1 − Σ|s − s′|/Σ(|s| + |s′|) over all atoms, and is 1 where their spins are the same. The counts and the mean are over the shells above that have a principal value of 5 MHz or more in HSE06, and the mean is of the changes' sizes, in the principal value whose axis lies nearest to that of HSE06's largest.", "DD-PBE0": {"overlap_of_the_atoms'_spins": 0.99, "shells_with_the_same_sign_of_a": "8 of 8", "same_strongest_shell": true, "mean_change_in_the_largest_principal_value_percent": 2}, "r²SCAN": {"overlap_of_the_atoms'_spins": 0.99, "shells_with_the_same_sign_of_a": "8 of 8", "same_strongest_shell": true, "mean_change_in_the_largest_principal_value_percent": 6}, "PBEsol": {"overlap_of_the_atoms'_spins": 0.97, "shells_with_the_same_sign_of_a": "8 of 8", "same_strongest_shell": true, "mean_change_in_the_largest_principal_value_percent": 5}}, "host_crystal": {"space_group": "P3_221", "primitive_cell_Å": ["4.9192 0.0000 0.0000", "-2.4596 4.2602 0.0000", "0.0000 0.0000 5.4160"], "supercell_matrix": [[-2, 1, 0], [-2, -3, 0], [2, 1, 2]], "nearest_image_Å": 13}, "run_times": ["a rough start in PBEsol or PBEsol+U, an HSE06 relaxation, and the couplings in HSE06 and then in the three other methods, in VASP (144 atoms): 4,184 s on 16 vCPUs (AMD EPYC)."]}